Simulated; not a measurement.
{"formula": "GdNbO4", "space_group": "I4_1/a", "property": "band gap and magnetic moments under pressure", "method": {"name": "r²SCAN, from cells of slightly less and more volume with the shape and atoms relaxed, at 0 K", "program": "dft", "known_error": "In our tests of r²SCAN on nine mostly stiff crystals without moments, the gap's dE/d ln V was on average 1.0 eV from the measured one and its dE/dP 7 meV per GPa, though a soft crystal's error per GPa can be many times that, and those tests say nothing of a magnet's slopes."}, "notes": ["The remaining notes are on the crystal's structure and ground state.", "In a wide-gap oxide of Ti, V, Nb, Ta, Mo or W, the gap in r²SCAN is typically 0 to 15% below the measured edge of absorption, by our tests.", "r²SCAN can choose the wrong magnetic order, or give one to a crystal that really has none."], "caution": "Some of these results are doubtful; see the notes after them.", "values": {"gap_slope_with_pressure_meV_per_GPa": 0.5, "gap_slope_with_log_volume_eV": -0.06, "least_direct_gap_slope_with_log_volume_eV": -0.81, "log_moment_slope_with_log_volume": 0.02, "hydrostatic_bulk_modulus_GPa": 134}, "measured": ["Measured on GdNbO4 (C2/c): bulk modulus 164 GPa (powder, high-pressure X-ray diffraction)."], "structure": {"origin_choice": 2, "cell": {"a": 5.25, "c": 11.139}, "sites": [["Gd", "4a", 0, 0.25, 0.125], ["Nb", "4b", 0, 0.25, 0.625], ["O", "16f", 0.1732, -0.0018, 0.2863]], "relaxed_in": "r²SCAN", "starting_structure": "a calculated one from the Open Quantum Materials Database"}, "ground_state": {"method": "r²SCAN", "program": "dft", "energy_above_hull_meV_per_atom": 0, "band_gap_eV": 4.41, "magnetic_order": "antiferromagnetic"}, "notes_on_the_results": {"notes": ["With 2% less and more volume (steps of 0.02 in ln V), and the shape and atoms relaxed, in the same magnetic order, the pressure changes by +2.76 and −2.59 GPa, which is a bulk modulus of 134 GPa. Each 1% of volume changes a by 0.27% and c by 0.46%.", "The r²SCAN gap changes by −1 meV when squeezed and by −4 meV when stretched, so dE/d ln V is −0.06 eV and dE/dP is 0.5 meV per GPa. The two sides differ, so that slope is rough.", "The least direct gap changes by +14 meV when squeezed and by −18 meV when stretched, so its dE/d ln V is −0.81 eV and its dE/dP is 6.0 meV per GPa.", "The integral of the spin density's size, which is 1.18 μB per atom, changes by −0.05% when squeezed and by +0.04% when stretched, so d ln m/d ln V is 0.02.", "In this method a strain lowers the structure's energy, so it is mechanically unstable, and these results are for it with its symmetry kept.", "A slope of under 1 eV in the volume is within the method's error, so even its sign is unsure."]}, "run_times": {"this_property": ["r²SCAN relaxation in a fixed cell, 5 runs (12 atoms, 245 k-points, spin-polarised): from 13 s (1 step) to 24 s (4 steps) on 16 vCPUs, summing to 1.7 min.", "r²SCAN single point with band energies, 3 runs (12 atoms, 245 k-points, bands at 27 k-points, spin-polarised): 10 to 12 s each on 16 vCPUs (AMD EPYC), summing to 34 s.", "Together these used 36 vCPU-minutes."]}}